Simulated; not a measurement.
{"reaction": "[NiCl₄(H₂O)₂]⁻ + e⁻ ⇌ [NiCl₄(H₂O)₂]²⁻", "what": "Reduction of Ni(III) with 4 × chloride, at a net charge of −1, to Ni(II), with no proton", "ligand": {"name": "chloride", "as_a_neutral_molecule": "HCl", "SMILES_without_its_movable_protons,_and_with_its_donors_numbered": "[Cl-:1]"}, "about": "An equilibrium in water at 25 °C and infinite dilution, of the sort that decides what wet etches, cleans and polishes dissolve and keep in solution. A complex here has one central atom, and is given in its lowest form found, with whatever number of bound waters that has. Ions and ligands are crossed to fill series, so many of these species would really precipitate, polymerise or react further, or form too slowly to be seen, and none of that is considered.", "series": ["Reduction of M(III) with 4 × chloride, at a net charge of −1, to M(II), with no proton", "Reduction of Ni(III) with 4 × L, at a net charge of −1, to Ni(II), with no proton", "Reduction of Ni(III) with n × chloride, at a net charge of +3 − n, to Ni(II), with no proton", "Reduction of Ni(III) with 4 × chloride, at a net charge of q, to Ni(II), with no proton"], "method": {"solvent": "There are two models of the water, both inside a continuum. The fuller one gives each solute 12 explicit outer waters, beyond any that are bound to its centre. The other has no outer waters. The continuum has no hydrogen bonds, and hydrates small or highly charged ions too weakly, so without outer waters a reaction that neutralises charge is often too favourable by many powers of ten.", "structures": "The learned potential OrbMol-v2, with a cheap continuum and corrections from DFT, searched the number of bound waters, the donors, the protons' places, the shape and the conformation. The lowest forms were then relaxed in B3LYP-D4 by PySCF, in C-PCM water with SMD's radii, with def2-SVP on H to F, def2-TZVP on heavier atoms (less the main groups' f functions), and diffuse functions on N, chalcogens and halogens. They were ranked by their free energy in ωB97M-V, the main method, less 8 kJ/mol for each bound water, which is our estimate of its gain from outer waters. The lowest was given outer waters, as were any close second and any likely form with one or two more bound waters, which may last only among outer ones. The lowest of those was then taken, by that method and the potential's vibrations, or by DFT's own where those were in doubt. It's used in every method. The model with no outer waters uses the form from which that cluster was begun, which needn't be its own lowest. Except under its clusters, a species is described below as it is with no outer waters.", "outer_waters": "The learned potential searched about 250 arrangements of the outer waters on that form, and B3LYP-D4 relaxed the whole of the likeliest cluster in which the solute keeps its protons and ligands. Its vibrations are from one-sided differences of DFT's forces, less the potential's estimate of their anharmonic error. A solute X has the chemical potential of X(H₂O)₁₂, less that of (H₂O)₁₂ at a twelfth of the liquid's concentration. One minimum so stands for the liquid's many arrangements. Bound waters may come off as it relaxes, which leaves more than 12 outer ones, and those further ones are subtracted at water's own chemical potential. The solute's conformation isn't searched again among the waters, so it may keep an inner hydrogen bond that they would really open. A free ligand, or an ion with only water's ligands, usually has the mean of two or three independent searches. Any CCSD(T) value with outer waters is ωB97M-V's, plus what CCSD(T) changes in the reaction without them, in which each proton is for this counted as H₃O⁺ less H₂O. There is none if a species has another form among the waters.", "free_energies": "All methods share the terms for nuclear motion: a rigid rotor with B3LYP-D4's unscaled harmonic vibrations, from differences of its forces, with Grimme's free-rotor entropy for modes under about 100 cm⁻¹. Small imaginary wavenumbers, which waters' nearly free turns often give, count as real. The terms include the spin's multiplicity and the symmetry number, which for a complex and its clusters is that of its donors on the nearest ideal polyhedron, halved if it's chiral and its ligand isn't. A linear complex has the whole molecule's, if that is larger. Other forms, conformers and orbital degeneracy aren't counted. Solutes are at 1 mol/L, and water is the pure liquid.", "stand_ins": "So it searched again, with a closed-shell element standing in for the centre, for the forms and outer waters of [NiCl₄(H₂O)₂]⁻, and for the forms and outer waters of [NiCl₄(H₂O)₂]²⁻. DFT relaxed both results with the real element, and the second was taken if it was clearly lower or a new form.", "energies": "Final energies are single points by PySCF, in the def2-TZVPD basis with density fitting, in SMD's continuum of water at 25 °C, with SMD18's radii for Br and I and at least 2 Å for each metal. Elements past Kr have def2's scalar-relativistic core potentials, and there is no other relativity, no spin–orbit coupling and no counterpoise correction. The second continuum is C-PCM, with 1.2 times the van der Waals radii (1.32 Å for H, and at least 2.4 Å for metals) and no surface tensions. The values in a vacuum are on the same structures. There most ions with two or more negative charges don't bind their last electrons, which only the basis holds in. Open shells are unrestricted. Several fillings of the centre's open shell were tried where its levels lie close. ", "water": "With outer waters, a water molecule's chemical potential is the step from (H₂O)₁₂ to (H₂O)₁₃, by the means of about 16 searches of each. Without them, it's that of one molecule in the continuum, at 55.34 mol/L.", "protons": "With outer waters, the proton's chemical potential is calculated, as the step from (H₂O)₁₂ to H⁺(H₂O)₁₂. Without them it isn't calculated: its hydration free energy is −1112.5 kJ/mol, which Tissandier and colleagues derived from measurements (as given by Kelly, Cramer and Truhlar, J. Phys. Chem. B 111, 408).", "electrons": "The electron is at the standard hydrogen electrode, with H₂ gas at 1 bar calculated in the same method.", "properties": "Charges, spins and Wiberg's bond orders are of ωB97M-V's orbitals in SMD, in intrinsic atomic orbitals that are built on the free atoms' Hartree–Fock orbitals. The frontier levels are that calculation's too, where the lowest empty one is often a diffuse state, and the dipole is about the centre of mass.", "tests": "Of 464 species that were searched again with twice the starts, 13 came out over 14 kJ/mol lower with outer waters, which is 2.5 powers of ten in a constant, and 13 as much higher. The largest fall was 25 kJ/mol. Of 925 searches of outer waters on ions that had several, 1 ended over 25 kJ/mol above their middle one, or the lower of two. Such a stray is left out, but wouldn't be noticed in a complex with a ligand, which nearly always has only one. In 189 reactions with no outer waters, ωB97M-V/def2-QZVPPD was 2.9 kJ/mol from the main method on average (4.2% of their free energies' mean size). In 189 reactions with no outer waters, ωB97M-V by Psi4 was 0.9 kJ/mol from the main method on average (1.3% of their free energies' mean size).", "runs": "The runs below include those on rival forms, whose warnings needn't apply to the forms that are used."}, "results": [{"model": "with 12 outer waters", "equation": "[NiCl₄(H₂O)₂]⁻ + e⁻ ⇌ [NiCl₄(H₂O)₂]²⁻", "known_error": "Against 76 potentials that were measured, or follow from measured constants, ωB97M-V's values with 12 outer waters were 0.20 V off on average (34% of their mean size), with a mean error of +0.12. The other methods' average misses were: PBE0-D3(BJ) 0.19, r²SCAN-D4 0.31, CCSD(T) 0.08 (on 12). Between like-charged cases that differ only in the ion or the ligand, the 104 changes were off by 35% of their measured mean size, and 96% of the 83 of 0.2 V or more had the right sign. Within one oxidation state, the 46 changes were off by 14% of their measured mean size, and 100% of the 35 of 0.2 V or more had the right sign. The check of ωB97M-V, whose marks were 0.3 V, 50% and 85%, was passed. For the 4 with this case's charges, the mean error was +0.44. For the 6 with this ligand, the mean error was +0.02, with a standard deviation of 0.19. Too few have this ion to give an error for those.", "scatter": "Independent searches of one solute's outer waters scatter by about 6 kJ/mol, which here is a standard deviation of about 0.08 in the value.", "standard potential against the hydrogen electrode, in V": {"ωB97M-V": 2.4, "PBE0-D3(BJ)": 2.21, "r²SCAN-D4": 1.64}, "agreement": "The 3 methods agree in sign, and span 0.76, or 32% of ωB97M-V's value. They share the structures and the model of the water, whose errors aren't in that spread."}, {"model": "with no outer waters", "equation": "[NiCl₄(H₂O)₂]⁻ + e⁻ ⇌ [NiCl₄(H₂O)₂]²⁻", "known_error": "Against 76 potentials that were measured, or follow from measured constants, ωB97M-V's values with no outer waters were 0.47 V off on average (83% of their mean size), with a mean error of +0.43. The other methods' average misses were: PBE0-D3(BJ) 0.36, r²SCAN-D4 0.27, LC-ωPBE-D3(BJ) 0.44, CCSD(T) 0.29 (on 12). Between like-charged cases that differ only in the ion or the ligand, the 104 changes were off by 29% of their measured mean size, and 99% of the 83 of 0.2 V or more had the right sign. Within one oxidation state, the 46 changes were off by 18% of their measured mean size, and 100% of the 35 of 0.2 V or more had the right sign. The check of ωB97M-V, whose marks were 0.3 V, 50% and 85%, was missed. For the 4 with this case's charges, the mean error was +0.18. For the 6 with this ligand, the mean error was +0.51, with a standard deviation of 0.38. Too few have this ion to give an error for those.", "standard potential against the hydrogen electrode, in V": {"ωB97M-V": 1.97, "PBE0-D3(BJ)": 1.58, "r²SCAN-D4": 1.05, "LC-ωPBE-D3(BJ)": 1.7}, "agreement": "The 4 methods agree in sign, and span 0.92, or 47% of ωB97M-V's value. They share the structures and the model of the water, whose errors aren't in that spread.", "in_another_continuum": {"ωB97M-V in C-PCM": 2.24}}], "free_energy's_parts_kJ_per_mol, with H₂ as the reductant": {"ωB97M-V energy in a vacuum": 1437.1, "ωB97M-V SMD solvation": -483.7, "the protons' cited hydration": -1112.5, "B3LYP-D4 nuclear motion, with spin and symmetry": -30.5, "total with no outer waters": -189.6, "ωB97M-V change to the model with outer waters": -41.8, "total with 12 outer waters": -231.5}, "species": [{"species": "[NiCl₄(H₂O)₂]⁻", "spin": "doublet", "spins_tried": ["doublet", "quartet"], "ωB97M-V_⟨S²⟩": 0.868, "coordination_number": 6, "shape": "octahedral", "opposite_each_other": ["Cl and Cl", "Cl and Cl", "H₂O and H₂O"], "bonds_to_the_centre": [{"donor": "Cl", "B3LYP-D4_lengths_Å": [2.275, 2.28, 2.28, 2.287], "ωB97M-V_bond_orders": [0.41, 0.4, 0.4, 0.39]}, {"donor": "H₂O", "B3LYP-D4_lengths_Å": [2.18, 2.181], "ωB97M-V_bond_orders": [0.15, 0.15]}], "ωB97M-V_charges_e": {"Ni": 1.28, "Cl, on average": -0.6, "H₂O, on average": 0.07}, "ωB97M-V_spin_on_the_centre": 1.19, "most_positive_proton": {"on": "O", "ωB97M-V_charge_e": 0.42, "B3LYP-D4_bond_length_Å": 0.972}, "ωB97M-V_levels_eV": {"highest filled": -9.24, "lowest empty": -3.019}, "ωB97M-V_dipole_D": 2.85, "ωB97M-V_SMD_solvation_energy_kJ_per_mol": -239.8, "B3LYP-D4_zero_point_energy_kJ_per_mol": 142.7, "symmetry_number": 8, "searched": {"relaxations by the learned potential": 704, "constitutions ranked by DFT": 20, "forms that DFT began to relax": 28}, "other_forms": [{"form": "[NiCl₄]⁻", "spin": "quartet", "shape": "tetrahedral", "donors": {"Cl": 4}, "free_energy_above_it_with_no_outer_waters_kJ_per_mol": {"ωB97M-V": -10.7, "PBE0-D3(BJ)": -31.6, "r²SCAN-D4": -24.4, "LC-ωPBE-D3(BJ)": -28.6}}, {"form": "[NiCl₄(H₂O)]⁻", "spin": "doublet", "shape": "square pyramidal", "donors": {"Cl": 4, "H₂O": 1}, "free_energy_above_it_with_no_outer_waters_kJ_per_mol": {"ωB97M-V": -0.1, "PBE0-D3(BJ)": -5.3, "r²SCAN-D4": 4.3, "LC-ωPBE-D3(BJ)": -7.9}}], "B3LYP-D4_harmonic_wavenumbers_cm⁻¹": "84 124 130 142 146 160 172 174 178 194 204 214 228 259 320 328 330 530 541 567 578 1589 1589 3730 3734 3804 3807", "B3LYP-D4_atoms_Å": "Ni 0.000 0.000 0.000; Cl -2.020 -0.719 0.774; Cl 0.031 -1.706 -1.505; Cl -0.039 1.723 1.504; Cl 2.029 0.710 -0.759; O 0.969 -1.252 1.501; O -0.975 1.289 -1.463; H -0.305 1.524 -2.126; H 0.265 -1.800 1.886; H 1.238 -0.660 2.224; H -1.169 2.126 -1.006", "forms_compared_with_outer_waters": {"about": "Each is from its own search, and as DFT left it. Their free energies are by ωB97M-V and the learned potential's vibrations, and are unsure by about 10 kJ/mol. ", "forms": [{"form": "[NiCl₄(H₂O)₂]⁻", "spin": "doublet", "shape": "octahedral", "donors": {"Cl": 4, "H₂O": 2}, "free_energy_kJ_per_mol": 0}, {"form": "[NiCl₄]⁻", "spin": "quartet", "shape": "tetrahedral", "donors": {"Cl": 4}, "free_energy_kJ_per_mol": 41}]}, "its_clusters_with_outer_waters": [{"hydrogen_bonds_given_to_the_outer_waters": 3, "hydrogen_bonds_taken_from_them": 5, "ωB97M-V_charge_on_them_e": -0.09, "B3LYP-D4_bonds_to_the_centre_Å": {"Cl": [2.271, 2.276, 2.29, 2.299], "H₂O": [2.151, 2.187]}, "ωB97M-V_chemical_potential_less_that_with_no_outer_waters_kJ_per_mol": -1.3}], "the_first_cluster's_B3LYP-D4_atoms_Å": "Ni 0.000 0.000 0.000; Cl -2.262 0.165 0.110; Cl -0.210 -2.145 -0.799; Cl 0.172 2.108 0.840; Cl 2.284 -0.165 -0.027; O 0.020 -0.817 2.029; O -0.026 0.740 -2.020; H 0.859 0.717 -2.467; H 0.367 -1.754 2.069; H -0.903 -0.866 2.325; H -0.334 1.685 -2.039; O 2.774 -4.437 -2.228; H 2.370 -3.707 -2.754; H 2.138 -5.166 -2.285; O 1.040 -3.305 2.241; H 0.342 -3.938 2.013; H 1.711 -3.398 1.518; O 2.988 -3.272 0.307; H 2.872 -3.735 -0.556; H 2.791 -2.335 0.108; O -1.150 3.198 -2.040; H -1.998 2.894 -2.449; H -1.310 3.222 -1.082; O 2.352 0.458 -3.336; H 2.194 -0.514 -3.429; H 2.976 0.526 -2.596; O -1.892 -0.217 -3.805; H -2.397 -0.925 -3.348; H -1.201 0.048 -3.149; O -2.014 -4.236 -4.225; H -2.402 -3.672 -3.516; H -1.508 -4.916 -3.753; O 1.619 -2.191 -3.384; H 0.939 -2.236 -4.107; H 1.079 -2.093 -2.571; O -3.325 2.097 -3.319; H -2.875 1.256 -3.582; H -3.544 2.540 -4.153; O -0.402 -2.178 -5.215; H -0.902 -1.424 -4.829; H -0.930 -2.965 -4.943; O -2.944 -2.385 -2.385; H -3.795 -2.392 -1.919; H -2.261 -2.265 -1.691; O 1.619 0.565 3.872; H 1.905 -0.149 4.460; H 1.055 0.118 3.202"}, {"species": "[NiCl₄(H₂O)₂]²⁻", "spin": "triplet", "spins_tried": ["triplet", "singlet"], "ωB97M-V_⟨S²⟩": 2.004, "coordination_number": 6, "shape": "octahedral", "opposite_each_other": ["Cl and Cl", "Cl and H₂O", "Cl and H₂O"], "bonds_to_the_centre": [{"donor": "Cl", "B3LYP-D4_lengths_Å": [2.407, 2.408, 2.502, 2.505], "ωB97M-V_bond_orders": [0.26, 0.26, 0.21, 0.2]}, {"donor": "H₂O", "B3LYP-D4_lengths_Å": [2.203, 2.205], "ωB97M-V_bond_orders": [0.12, 0.12]}], "ωB97M-V_charges_e": {"Ni": 1.26, "Cl, on average": -0.82, "H₂O, on average": 0.0}, "ωB97M-V_spin_on_the_centre": 1.75, "most_positive_proton": {"on": "O", "ωB97M-V_charge_e": 0.407, "B3LYP-D4_bond_length_Å": 0.973}, "ωB97M-V_levels_eV": {"highest filled": -8.854, "lowest empty": 0.78}, "ωB97M-V_dipole_D": 6.26, "ωB97M-V_SMD_solvation_energy_kJ_per_mol": -723.5, "B3LYP-D4_zero_point_energy_kJ_per_mol": 137.3, "symmetry_number": 2, "searched": {"relaxations by the learned potential": 1408, "constitutions ranked by DFT": 29, "forms that DFT began to relax": 35}, "other_forms": [{"form": "[NiCl₄]²⁻", "spin": "triplet", "shape": "tetrahedral", "donors": {"Cl": 4}, "free_energy_above_it_with_no_outer_waters_kJ_per_mol": {"ωB97M-V": -18.3, "PBE0-D3(BJ)": -27.9, "r²SCAN-D4": -16.3, "LC-ωPBE-D3(BJ)": -32.3}}, {"form": "[NiCl₄(H₂O)]²⁻", "spin": "triplet", "shape": "square pyramidal", "donors": {"Cl": 4, "H₂O": 1}, "free_energy_above_it_with_no_outer_waters_kJ_per_mol": {"ωB97M-V": -5.0, "PBE0-D3(BJ)": -9.1, "r²SCAN-D4": -2.3, "LC-ωPBE-D3(BJ)": -10.9}}], "B3LYP-D4_harmonic_wavenumbers_cm⁻¹": "63 77 94 104 110 119 126 129 140 160 163 210 222 245 253 263 291 545 547 608 619 1584 1590 3601 3602 3745 3748", "B3LYP-D4_atoms_Å": "Ni 0.000 0.000 0.000; Cl 0.650 2.109 0.963; Cl 2.141 -0.921 -0.600; Cl -0.189 -1.219 2.181; Cl -0.523 0.920 -2.268; O -0.862 -1.776 -0.983; O -2.049 0.540 0.600; H -0.970 -1.307 -1.835; H -1.900 1.474 0.833; H -0.049 -2.299 -1.099; H -1.974 0.064 1.452", "forms_compared_with_outer_waters": {"about": "Each is from its own search, and as DFT left it. Their free energies are by ωB97M-V and the learned potential's vibrations, and are unsure by about 10 kJ/mol. ", "forms": [{"form": "[NiCl₄(H₂O)₂]²⁻", "spin": "triplet", "shape": "octahedral", "donors": {"Cl": 4, "H₂O": 2}, "free_energy_kJ_per_mol": 0}, {"form": "[NiCl₄]²⁻", "spin": "triplet", "shape": "tetrahedral", "donors": {"Cl": 4}, "free_energy_kJ_per_mol": 19}]}, "its_clusters_with_outer_waters": [{"hydrogen_bonds_given_to_the_outer_waters": 4, "hydrogen_bonds_taken_from_them": 13, "ωB97M-V_charge_on_them_e": -0.43, "B3LYP-D4_bonds_to_the_centre_Å": {"Cl": [2.44, 2.475, 2.487, 2.535], "H₂O": [2.071, 2.179]}, "ωB97M-V_chemical_potential_less_that_with_no_outer_waters_kJ_per_mol": -50.2}], "the_first_cluster's_B3LYP-D4_atoms_Å": "Ni 0.000 0.000 0.000; Cl 1.812 1.384 0.870; Cl 1.478 -1.501 -1.300; Cl 0.080 -1.518 1.968; Cl -0.429 1.497 -2.001; O -1.685 -1.172 -0.733; O -1.417 1.131 1.001; H -1.609 -1.218 -1.715; H -1.440 2.120 0.957; H -1.547 -2.104 -0.451; H -1.538 0.902 1.945; O -0.944 -1.301 -3.426; H -0.865 -0.327 -3.418; H -0.091 -1.585 -3.037; O -1.763 3.814 0.865; H -2.279 3.723 0.041; H -0.864 4.135 0.607; O 0.341 2.057 3.718; H -0.475 1.521 3.746; H 0.749 1.825 2.860; O 3.554 2.406 -1.650; H 3.108 2.094 -0.835; H 3.271 1.748 -2.327; O -3.292 2.603 -1.253; H -2.440 2.256 -1.601; H -3.753 2.959 -2.027; O -0.655 -3.723 -0.089; H 0.067 -3.475 -0.696; H -0.395 -3.267 0.742; O 1.447 4.130 -2.284; H 0.781 3.415 -2.324; H 2.282 3.632 -2.112; O -4.163 0.080 -0.235; H -3.326 -0.412 -0.385; H -3.962 0.982 -0.564; O -4.443 0.031 2.502; H -4.994 0.791 2.745; H -4.348 0.089 1.516; O -1.937 0.241 3.622; H -2.862 0.135 3.286; H -1.447 -0.546 3.303; O 0.869 4.424 0.425; H 1.176 3.522 0.657; H 1.066 4.477 -0.540; O 2.390 0.615 -3.450; H 2.237 -0.132 -2.830; H 1.539 1.087 -3.409"}], "run_times": ["a search by a learned potential (OrbMol-v2, with a cheap continuum), with single points and forces by B3LYP-D4 in C-PCM water in PySCF, 4 runs (11 to 14 atoms): 135 to 302 s each on 8 vCPUs (AMD EPYC, Intel Xeon).", "relaxation of the likeliest forms by B3LYP-D4 in C-PCM water, in PySCF, 12 runs (8 to 14 atoms): 76 to 1,256 s each on 8 vCPUs (AMD EPYC, Intel Xeon).", "a search by a learned potential (OrbMol-v2, with a cheap continuum and a closed-shell stand-in for the centre), with single points and forces by B3LYP-D4 in C-PCM water in PySCF, 4 runs (11 atoms): 189 to 250 s each on 8 vCPUs (AMD EPYC, Intel Xeon).", "a search by a learned potential (OrbMol-v2, with a cheap continuum), with single points by B3LYP-D4 in C-PCM water in PySCF, 3 runs (3 to 11 atoms): 18 to 149 s each on 8 vCPUs (AMD EPYC).", "relaxation of the likeliest forms by B3LYP-D4 in C-PCM water, in PySCF (3 atoms): 17 s on 4 vCPUs (AMD EPYC).", "vibrations by B3LYP-D4 in C-PCM water, in PySCF, 4 runs (2 to 5 atoms): 5 to 126 s each on 4 vCPUs (AMD EPYC).", "def2-TZVPD single points in PySCF, in four functionals in SMD water, and in ωB97M-V also in C-PCM and a vacuum, 21 runs (2 to 11 atoms): 5 to 1,326 s each on 4 vCPUs (AMD EPYC, Intel Xeon).", "vibrations by B3LYP-D4 in C-PCM water, in PySCF, 4 runs (8 to 11 atoms): 130 to 196 s each on 16 vCPUs (AMD EPYC, Intel Xeon).", "a search of outer waters by a learned potential (OrbMol-v2, with a cheap continuum), 4 runs (41 to 47 atoms): 532 to 864 s each on 32 vCPUs (AMD EPYC, Intel Xeon).", "relaxation with outer waters by B3LYP-D4 in C-PCM water, in PySCF, 8 runs (41 to 47 atoms): 1,175 to 3,526 s each on 16 vCPUs (AMD EPYC, Intel Xeon).", "a search of outer waters by a learned potential (OrbMol-v2, with a cheap continuum), with a closed-shell stand-in for the centre, 4 runs (41 to 47 atoms): 561 to 780 s each on 32 vCPUs (AMD EPYC, Intel Xeon).", "def2-TZVPD single points in PySCF, in three functionals in SMD water, 4 runs (41 to 47 atoms): 887 to 1,669 s each on 16 vCPUs (AMD EPYC, Intel Xeon).", "vibrations with outer waters by B3LYP-D4 in C-PCM water, in PySCF, 6 runs (47 atoms): 1,476 to 2,047 s each on 32 vCPUs (AMD EPYC).", "a search by a learned potential (OrbMol-v2, with a cheap continuum and a closed-shell stand-in for the centre), with single points by B3LYP-D4 in C-PCM water in PySCF, 2 runs (11 atoms): 95 to 140 s each on 8 vCPUs (AMD EPYC, Intel Xeon).", "relaxation by B3LYP-D4 in C-PCM water, in PySCF (2 atoms): 17 s on 4 vCPUs (AMD EPYC)."]}